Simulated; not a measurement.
{"material": "amorphous Cu₆₉Hf₃₁", "nominal_atomic_percent": {"Cu": 69.0, "Hf": 31.0}, "how_its_cells_were_made": "The learned potential PET-MAD-S 1.6 cooled 6 melts of about 100 atoms (starting temperature 1700 to 2000 K) at 14 to 16 K/ps, with its pressure corrected to DFT's, to 45% of their starting temperature, and then to 300 K in a few ps. VASP, in r²SCAN at one k-point, without spin, then relaxed each glass's atoms and volume at 0 K. So fast a quench leaves more disorder than a real glass has, and the composition may really crystallise or unmix.", "cell": "Number 5 of 6. One cell's values scatter about the glass's.", "atoms_in_the_cell": {"Cu": 68, "Hf": 31}, "structure": {"method": "A learned potential's quench, relaxed in r²SCAN by VASP.", "cubic_cell_side_angstrom": 11.355, "positions_angstrom": {"Cu": [[10.34, 10.37, 6.93], [11.3, 10.38, 11.22], [1.47, 0.95, 11.35], [11.24, 2.75, 0.31], [2.69, 7.71, 9.27], [8.81, 6.92, 9.74], [2.14, 10.36, 1.28], [0.63, 2.97, 3.78], [5.36, 6.37, 4.93], [10.15, 6.89, 2.7], [10.01, 7.85, 7.24], [1.25, 8.44, 11.15], [9.7, 5.41, 7.99], [3.85, 1.06, 0.43], [0.67, 9.48, 8.7], [2.3, 2.23, 1.97], [3.51, 8.93, 2.62], [1.62, 9.82, 3.66], [0.42, 5.44, 3.84], [8.97, 1.84, 1.47], [10.16, 3.79, 5.3], [10.77, 5.55, 0.32], [3.59, 9.07, 7.45], [4.05, 9.88, 5.02], [6.88, 10.62, 9.67], [2.37, 5.35, 8.49], [8.42, 8.59, 2.2], [2.43, 2.64, 5.7], [5.15, 3.3, 10.94], [8.58, 0.47, 5.59], [4.89, 8.98, 9.58], [10.86, 10.78, 4.51], [0.31, 4.34, 9.6], [9.73, 1.84, 3.93], [10.13, 8.07, 0.31], [10.81, 9.34, 2.36], [5.93, 8.56, 6.03], [4.83, 2.7, 2.05], [6.41, 1.7, 6.2], [1.84, 5.88, 11.02], [6.78, 10.6, 2.25], [4.85, 0.93, 9.62], [7.22, 3.58, 0.94], [8.81, 10.4, 0.66], [3.44, 4.85, 6.19], [5.71, 5.8, 0.52], [4.02, 0.88, 5.64], [7.87, 4.35, 4.65], [5.92, 4.49, 6.27], [9.74, 6.11, 5.22], [2.86, 0.86, 7.94], [7.87, 9.84, 7.21], [8.92, 11.1, 3.03], [6.79, 2.44, 9.29], [1.45, 7.7, 7.12], [1.11, 4.36, 1.62], [4.84, 10.12, 0.63], [7.91, 6.64, 3.72], [10.56, 3.13, 7.9], [1.7, 3.02, 7.95], [4.91, 2.95, 4.7], [4.14, 5.4, 10.04], [9.58, 0.87, 10.72], [1.88, 0.83, 4.13], [3.57, 4.76, 1.12], [4.08, 6.56, 2.72], [6.37, 10.83, 4.81], [6.9, 8.15, 8.57]], "Hf": [[8.64, 0.89, 8.25], [4.51, 3.02, 7.9], [4.68, 6.67, 7.69], [9.66, 4.15, 2.57], [7.12, 1.83, 3.49], [4.32, 0.21, 2.92], [2.81, 10.43, 10.02], [8.15, 3.46, 7.04], [6.06, 4.82, 2.91], [8.59, 9.17, 4.84], [6.64, 1.04, 0.31], [11.34, 0.68, 2.12], [5.93, 8.39, 3.25], [9.4, 9.54, 9.45], [2.9, 4.35, 3.68], [2.51, 3.21, 10.54], [0.03, 8.05, 4.84], [11.28, 1.55, 6.05], [7.64, 6.57, 6.63], [0.75, 5.14, 6.46], [2.94, 7.44, 4.95], [1.69, 10.39, 6.32], [6.73, 5.23, 9.43], [5.44, 10.9, 7.41], [3.84, 7.6, 0.3], [0.08, 6.94, 9.34], [0.3, 0.91, 9.07], [8.27, 6.16, 0.88], [1.36, 7.15, 2.11], [9.17, 3.6, 10.34], [6.87, 8.48, 11.28]]}}, "density": {"method": "The volume that VASP's r²SCAN gave after the learned potential's quench.", "known_error": "Against 31 measured amorphous metals it was 3% high on average, and its root-mean-square error in a change was 9%.", "g_per_cm3": 11.2}, "resistivity": {"method": "Calculated by the Kubo–Greenwood formula, in r²SCAN without spin, by our plane-wave PAW DFT code, at 500 eV on a shifted 3×3×3 mesh. The formula's delta function is broadened to a half-width of 0.1 eV at 1/e of its height. The conductivity is averaged over the axes. The structure is VASP's relaxed one, with no thermal motion, so the temperature enters only by the Fermi function. Spin–orbit coupling, localisation beyond the cell, and a real sample's impurities, voids and surfaces are left out.", "known_error": "It narrowly missed our bar on 93 measured amorphous metals with under 40% of Mn, Fe and Co. It was about 10% low on average, and the root-mean-square error of the logarithm was 26% (32% among films), against 53% for one constant. By a split made afterwards, the 71 that are based on transition metals give 21% against 28%, with 83% of clearly different pairs in the right order, where our bar is 85%. All ten that measure over 300 µΩ cm came out at 0.4 to 0.7 of that. Only one of the 93 held nitrogen, and none was a boride or phosphide of an early transition metal.", "at_300_k_microohm_cm": 164.0, "at_other_broadenings_microohm_cm": {"0.05 eV": 183.0, "0.2 eV": 158.0, "0.4 eV": 156.0}, "notes_on_the_results": {"cautions": ["Among the checked alloys that were calculated at 100 to 200 µΩ cm, one constant did as well as this method (22%), so a small difference from another such alloy may not be real."]}}, "density_of_states": {"method": "Our sums over the same levels, in r²SCAN without spin, by our plane-wave PAW DFT code, each broadened by exp(−x²/s²) with s = 0.15 eV, and counting both spins.", "known_error": "It wasn't checked against measurements. A measured Sommerfeld coefficient is larger than the bare one, by the electrons' coupling to vibrations and spins.", "at_the_fermi_level_per_ev_and_atom": 0.54}, "run_times": ["r²SCAN ground state and Kubo–Greenwood sums in our DFT code (99 atoms): 337 s on 16 vCPUs (AMD EPYC)."]}